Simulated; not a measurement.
{"formula": "TlCaUCl6", "space_group": "P-31c", "property": "magnetic ground state among collinear orders", "method": {"name": "r²SCAN+U (U = 1 eV on uranium)", "program": "dft", "known_error": "On oxides and halides of Ce and uranium we have tested it on only two measured magnets, which are too few to give its error."}, "notes": ["The moments are spins alone, and a site's is that within a sphere whose radius is about 0.4 of its atom's shortest bond.", "The values with spin–orbit coupling rest on a further run, with no atom moved and the spins started along c. All the others leave it out. A small change in an actinide's spin doesn't show that the coupling matters little.", "The moments on uranium are the spins alone, without the orbital moment, which opposes the spin and is usually as large or larger. The real moments on uranium, and their order, may be quite different, or they may vanish.", "In our tests on UO₂, CeO₂ and CeF₃, the gap in r²SCAN+U was about 1 to 3 eV too narrow (against the measured gaps in Chen and Kaltsoyannis, J. Phys. Chem. C 126, 11426, 2022; Lukens et al., Chemical Science, 2023; and Itoh et al., Journal of Luminescence, 2009).", "With spin–orbit coupling a gap in r²SCAN+U is usually too narrow, so it needn't be nearer the real one than the gap without."], "caution": "Some of these results are doubtful; see the notes after them.", "values": {"magnetic_order": "ferromagnetic", "kind_of_order_is_decided_in_this_method": false, "net_moment_μB_per_formula_unit": 3.0, "magnetisation_T": 0.12, "site_moments_μB": {"U": 2.72}, "with_spin_orbit": {"sizes_of_spin_moments_μB": {"U": 2.61}, "net_spin_moment_μB_per_formula_unit": 2.9}, "without_it_on_the_same_k_points": {"sizes_of_spin_moments_μB": {"U": 2.72}, "net_spin_moment_μB_per_formula_unit": 3.0}, "list_of_orders": [{"order": "parallel spins", "energy_meV_per_magnetic_atom": 0}, {"order": "spins opposed in none of the U–U pairs at 7.25 Å and half at 7.88 Å", "energy_meV_per_magnetic_atom": 0.0}, {"order": "spins opposed in none of the U–U pairs at 7.25 Å and all at 7.88 Å", "energy_meV_per_magnetic_atom": 0.0}, {"order": "spins opposed in 2/3 of the U–U pairs at 7.25 Å and 2/3 at 7.88 Å", "energy_meV_per_magnetic_atom": 0.1}]}, "structure": {"cell": {"a": 7.253, "c": 13.344}, "sites": [["Tl", "2b", 0, 0, 0], ["Ca", "2c", "1/3", "2/3", 0.25], ["U", "2d", "2/3", "1/3", 0.25], ["Cl", "12i", 0.0037, 0.3716, 0.1353]], "relaxed_in": "r²SCAN+U (U = 1 eV on uranium)", "starting_structure": "a calculated one from the Alexandria database"}, "ground_state": {"method": "r²SCAN+U", "program": "dft", "energy_above_hull_meV_per_atom": 42}, "notes_on_the_results": {"notes": ["By their coarse meshes of k-points, the list's energies can be several meV off.", "The magnetic order is undecided, since the lowest states are too close to rank with confidence. One of them has opposed spins and no net moment, and the values are for another. The spins lie 7.3 Å or more apart and hardly couple, so they would be paramagnetic at all but the lowest temperatures.", "This is the lowest state found from seven collinear starts. The list's distances and energies, per U, are from rougher runs with fewer k-points, on the structure relaxed from parallel spins. The gap depends on the order: in r²SCAN+U and on the same k-points, another state, with opposed spins and no net moment, has a gap that is 0.05 eV wider. The list leaves out further states, from +0.1 up.", "The electrons with a U may settle in several states, and this is the lowest that a search found in this cell. A run that starts from free atoms' orbitals, with high parallel spins, ends instead in a metal. That lies 85 meV per atom above the lowest state that a search of the orbitals finds, with both on a starting guess that a learned potential had relaxed and DFT hadn't."]}}